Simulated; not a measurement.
{"formula": "RbOCN", "space_group": "Ima2", "property": "band gap", "method": {"name": "HSE06, without phonons or spin–orbit coupling, but for the values that name the coupling", "program": "dft"}, "notes": ["Coordinates of k are in the reciprocal axes of the conventional cell."], "caution": "The crystal's structure or ground state is in some doubt; see the notes after the results.", "values": {"band_gap_eV": 6.16, "gap_type": "indirect", "valence_top_at": "zone-boundary point k = (1, 0, 0)", "conduction_bottom_at": "Γ", "least_direct_gap_eV": 6.24, "least_direct_gap_at": "Γ", "band_gap_with_spin_orbit_eV": 6.16}, "structure": {"cell": {"a": 7.391, "b": 6.242, "c": 6.299}, "sites": [["Rb", "4a", 0, 0, 0], ["C", "4b", 0.25, 0.0009, 0.4974], ["O", "4b", 0.25, 0.6363, 0.1351], ["N", "4b", 0.25, 0.1337, 0.3623]], "relaxed_in": "r²SCAN", "starting_structure": "a calculated one from the Materials Project"}, "ground_state": {"method": "r²SCAN", "program": "dft", "energy_above_hull_meV_per_atom": 29, "band_gap_eV": 5.22, "magnetic_order": "none"}, "notes_on_the_results": {"notes": ["Spin–orbit coupling doesn't change the gap in r²SCAN on this structure, and so is taken not to change HSE06's.", "The remaining notes are on the crystal's structure and ground state.", "The crystal lies 29 meV per atom above another structure of this formula, one from our own calculations in space group R-3c."], "on_the_method": {"known_error": "In our tests on 19 crystals other than halides to which it gave over 6 eV, HSE06 missed the measured gap, mostly an edge of absorption, by 0.65 eV on average, and was usually too narrow."}}, "run_times": {"this_property": ["HSE06 single point with band energies (8 atoms, 45 k-points, bands at 5 k-points): 14 s on 16 vCPUs (AMD EPYC).", "r²SCAN+SOC single point with band energies (8 atoms, 4×4×4 k-mesh, with a search for the band edges over many further k-points): 12 s on 16 vCPUs (Intel Xeon).", "Together these used 6.9 vCPU-minutes.", "Of these, the runs added for a study of the band edges with spin–orbit coupling (methods run: r²SCAN+SOC) used 3.2 vCPU-minutes.", "A calculation may also rest on runs that weren't added for it."]}}